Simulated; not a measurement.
{"formula": "ZrPd", "space_group": "Cmcm", "property": "relaxed structure and ground state", "method": {"name": "LDA", "program": "dft", "in_general": "The crystal is relaxed with density functional theory in a plane-wave PAW code, using LDA, the local density approximation, with spin. DFT starts from a learned potential's guess (PET-MAD or PET-OMat) where that lies near the starting structure, and from the starting structure too where the guess goes far. A few collinear magnetic orders are tried wherever a moment survives, and the relaxation keeps the starting symmetry unless such an order lowers it. All this is at 0 K, for perfectly ordered crystals, without zero-point energy, spin–orbit coupling, a Hubbard U or long-range dispersion forces.", "caveats": ["Its PAW files were made for PBE, and in tests two programs' LDA formation energies typically differed by 0.01 eV per atom, and by 0.02 in oxides."]}, "structure": {"cell": {"a": 3.298, "b": 10.212, "c": 4.29}, "sites": [["Zr", "4c", 0, 0.1418, 0.25], ["Pd", "4c", 0, 0.4118, 0.25]], "relaxed_in": "LDA", "starting_structure": "a calculated one from the Materials Project", "before_relaxation": {"space_group": "Cmcm", "cell": {"a": 3.377, "b": 10.417, "c": 4.333}, "sites": [["Zr", "4c", 0, 0.1408, 0.25], ["Pd", "4c", 0, 0.4108, 0.25]]}}, "values": {"volume_Å3_per_atom": 18.06, "density_g_per_cm3": 9.09, "formation_energy_eV_per_atom": -0.683, "band_gap_eV": 0.0, "magnetic_order": "none"}, "notes_on_the_results": {"notes": ["Relaxed ZrPd: space group Cmcm, 4 atoms in the primitive cell, 18.06 Å³ per atom, 9.09 g/cm³", "Neighbours: Zr has 7 Pd (5 at 2.76 and 2 at 2.87 Å) and 6 Zr (2 at 3.30 and 4 at 3.49 Å). Pd has 7 Zr (5 at 2.76 and 2 at 2.87 Å) and 4 Pd (2 at 2.80 and 2 at 3.30 Å).", "Formation energy: −0.683 eV per atom, from ω-Zr (space group P6/mmm; LDA puts this form 15 meV per atom lower than hcp Zr) and fcc Pd (space group Fm-3m).", "Magnetism: no moments. No lower state came from starting with parallel or opposed spins.", "Band gap (LDA): none, so it is a metal. The density of states at the Fermi level, averaged over about 0.1 eV, is 0.69 per eV per atom."]}, "run_times": {"this_calculation": ["LDA single point, 11 runs: from 4 s (4 atoms, 432 k-points, light settings) to 19 s (8 atoms, 240 k-points, spin-polarised, light settings) on 4 vCPUs, summing to 2.1 min.", "LDA relaxation (4 atoms, 540 k-points, 7 steps): 19 s on 4 vCPUs (Intel Xeon).", "LDA relaxation (4 atoms, 3,000 k-points, 7 steps): 15 s on 16 vCPUs (Intel Xeon).", "LDA single point with band energies (4 atoms, 576 k-points, bands at 490 k-points): 24 s on 4 vCPUs (Intel Xeon).", "Together these used 15 vCPU-minutes."]}}